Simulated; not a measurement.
{"formula": "Mg4Pd5Au4", "space_group": "I4/m", "property": "orbital make-up of the electronic states", "method": {"name": "r²SCAN, with Löwdin's projections of the states", "program": "our DFT code", "known_error": "In our tests on 61 crystals, our DFT code and VASP agreed within 0.05 eV on a centre and 1 point on a share nine times in ten, but another choice of orbitals often changes a share by 10 to 60% of itself, and typically moves a centre by 0.1 eV, or by 0.3 for an early metal's d and 0.7 for a metal's p."}, "notes": ["Our DFT code projects the states on free atoms' orbitals, made orthogonal by Löwdin's method, and our own script averages over energy, so counts and shares are approximate.", "A shell's centre is the mean energy of the middle 80% of its filled states, over all its element's atoms, and its marks are the means around their 10% and 90% points. Its count includes its share of the bonds, so a formally empty shell has one too.", "Energies are from the Fermi level, and states are counted down to −12 eV. A shell may have gaps between its marks, so its centre is a mean and needn't be a level. Weight in a distant band can pull a mark far out, and the centre too.", "Densities of states are of both spins, and are converged to about 5%, except beside narrow peaks and in dips. Those at the Fermi level are averaged over about 0.1 eV, so beside a steep edge they take in its tail.", "These states are calculated without spin–orbit coupling, which would split Au 5d."], "caution": "Some of these results are doubtful; see the notes after them.", "structure": {"cell": {"a": 10.175, "c": 4.057}, "sites": [["Mg", "8h", 0.1353, 0.2242, 0], ["Pd", "2a", 0, 0, 0], ["Pd", "8h", 0.3111, 0.4484, 0], ["Au", "8h", 0.0904, 0.619, 0]], "relaxed_in": "r²SCAN", "starting_structure": "a calculated one from the Alexandria database"}, "values": {"filled_shells": {"Pd 4d": {"electrons_per_atom": 9.6, "centre_eV": -2.65, "lower_mark_eV": -4.5, "upper_mark_eV": -1.2}, "Au 5d": {"electrons_per_atom": 9.8, "centre_eV": -4.65, "lower_mark_eV": -6.0, "upper_mark_eV": -2.7}}, "states_at_the_fermi_level_per_eV_per_atom": 0.33, "mean_states_per_eV_per_atom_in_ranges_from_the_fermi_level": {"−1.5 to 0 eV": 0.66, "−0.3 to 0 eV": 0.36, "0 to 0.3 eV": 0.31, "0 to 1.5 eV": 0.27}, "shares_at_the_fermi_level_percent": {"Pd 4d": 29, "Au 5d": 7, "the rest": 65}, "states_at_the_fermi_level_per_eV_per_atom_of_its_element": {"Pd 4d": 0.25, "Au 5d": 0.072}}, "ground_state": {"method": "r²SCAN", "program": "our DFT code", "energy_above_hull_meV_per_atom": 56, "magnetic_order": "none"}, "notes_on_the_results": {"notes": ["Within 1.5 eV of the Fermi level the density of states, per eV and atom and averaged over about 0.1 eV, is highest (1.56) at −1.40 eV. Within 1.5 eV of the Fermi level it is lowest (0.24) at +0.75 eV.", "The rest of the states lies in shells that aren't named, such as most elements' outer s, or in no orbital, as between the atoms. At the Fermi level it is so large that the named shells are a poor description. Most metals' empty p shells aren't projected on, so their neighbours' counts and shares take in part of that weight."]}, "run_times": {"this_property": ["Our DFT code, r²SCAN single point with density of states (13 atoms, 10×10×10 k-mesh, 17×17×17 k-mesh for the density of states): 1.7 min on 16 vCPUs (Intel Xeon)."]}}